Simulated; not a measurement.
{"fragment": "TiCp", "formula": "TiC5H5", "abbreviations": {"Cp": "cyclopentadienyl, C5H5"}, "face": "TiSi(210)", "about": "Part of a network of reactions for the thermal atomic layer deposition of TiSi on itself. The slab was cut from the crystal at rev-vdW-DF2's lattice (a = 6.520, b = 3.632, c = 4.994 Å), and is 8.2 Å thick, with its lowest 56% of atoms held and Si outermost. In rev-vdW-DF2 it had the lowest surface energy of 38 endings of 9 low-index faces that aren't polar, each in its smallest cell, at chemical potentials midway between those of the film's equilibria with its two neighbouring solids. In rev-vdW-DF2's tests of this slab with Cl, CO and an adatom, a finer k-mesh than the energies' moved an energy of adsorption by up to 0.005 eV (0.3%), a wider cell (where the site was the same) by 0.006 eV (0.4%), and more held layers by 0.03 eV (1.6%), where the percentages are of those energies' mean size.", "method": "Plane-wave PAW DFT. rev-vdW-DF2 made the structures and vibrations, from starts that learned potentials proposed, and r²SCAN+rVV10, optB88-vdW and RPBE are single points on those structures. optB88-vdW is close kin to rev-vdW-DF2, so their agreement shows little, and RPBE has no dispersion, so it binds large fragments too weakly. A star marks what is adsorbed. Each fragment is alone in its cell on a clean face, where a film that grows is crowded and rough. Energies are electronic, with no zero-point energy unless they say so. The slab is Ti32Si32, with its lowest 36 atoms held, in a cell of 0.97 nm² by 25 Å, with a dipole correction. Its k-mesh is 2×2 shifted for structures and 3×3 shifted for energies, which are extrapolated from a Gaussian smearing of 0.2 eV. Each energy had a search for lower electronic states. rev-vdW-DF2's also tested for a magnet, and the other methods have spin only where it found one. Free molecules and solids were relaxed in rev-vdW-DF2 too, in cells and meshes of their own, and each method has one cutoff for them and the slab. Atoms count as bonded within 1.22 times the sum of their covalent radii plus 0.1 Å, and hollows of different stacking aren't told apart. Wavenumbers are with the slab held still, so by the reduced mass the stretch of a bond to one of its atoms is too low, by up to about half where that atom is much the lighter.", "search": "The learned potential PET-MAD relaxed 112 starts, which were made by docking it at random sites. It then tried 96 changes to the lowest. Another learned potential relaxed 144 more starts. DFT relaxed 5 of the proposed structures.", "known_errors": ["Against 9 binding energies of H, O and small molecules on Ru, Rh and Ir, derived from measurements, the mean absolute error was 0.33 eV (29% of the mean size) in rev-vdW-DF2, 0.49 (43%) in r²SCAN+rVV10, 0.33 (29%) in optB88-vdW and 0.29 (25%) in RPBE. In rev-vdW-DF2, all of them were too strong. RPBE's error is mostly that of NH₃ and two alkanes, which it binds too weakly or not at all. In rev-vdW-DF2, 7 differences between them of over 0.2 eV (0.61 on average) were 25% off, and 100% had the right sign. So rev-vdW-DF2 missed our pass mark (0.2 eV and 25%, with differences under 50% off and 85% right in sign). Trends between faces are barely tested. No measured case had a halogen, a precursor or a large ligand, or was on Mo or a compound.", "In all 26 whole reactions that were checked against tabulated enthalpies (of metal halides, carbonyls and RuO₄), all four methods put the way from the gaseous precursor to the film too far uphill, by a mean 1.6 to 1.9 eV a molecule (47% to 57% of the mean size). Their spread doesn't show this error, and how it's shared among the steps is unknown.", "A random 75 early fragments were searched again, about three times as hard and from another seed. In rev-vdW-DF2 that found a state over 0.1 eV lower (3% of a mean formation energy) in 6 of them, by at most 0.8 eV. The larger ones among them had had about 50 to 65 starts on PET-MAD, where later ones have 112."], "formation_energy_eV": {"reaction": "Ti(solid) + 5 CH4(g) → Ti(Cp)* + 7.5 H2(g)", "rev-vdW-DF2": 4.21, "r²SCAN+rVV10": 4.66, "optB88-vdW": 4.19, "RPBE": 5.5, "range": "1.31 eV, 28% of their mean size (0.47 eV without RPBE)", "signs": "agree"}, "in_rev-vdW-DF2": {"bonded": "Ti to 2 Si and 3 Ti", "bonds_to_the_slab_Å": {"Ti1–Si(s)": [2.43, 2.77], "Ti1–Ti(s)": [2.94, 3.0, 3.03]}, "own_bonds_Å": {"Ti1–C2": 2.29, "Ti1–C4": 2.33, "C2–C4": 1.44, "Ti1–C6": 2.36, "C4–C6": 1.42, "Ti1–C8": 2.38, "C6–C8": 1.43, "Ti1–C10": 2.37, "C2–C10": 1.43, "C8–C10": 1.41}, "bader_charge_e": 0.53, "bader_charges_e": {"Ti1": 1.13, "C2": -0.26, "C4": -0.15, "C6": -0.16, "C8": -0.14, "C10": -0.13}, "work_function_eV": {"clean": 4.59, "with_it": 3.97}, "d_band_centre_of_the_bonded_atoms_when_clean_eV": 1.03, "moment_of_the_cell_μB": 1.04, "largest_move_of_a_slab_atom_Å": 0.36, "wavenumbers_cm-1": "56 68 90 107 130 176 306 320 379 589 591 765 778 812 821 828 873 922 949 996 1036 1050 1105 1223 1325 1353 1402 1412 2895 3125 3133 3143 3148", "poses_and_their_eV_above_it_on_the_structures_mesh": [["Ti to 2 Si and 3 Ti", 0.0], ["Ti to 3 Si and 2 Ti", 0.13]], "structure_Å": "Ti1 0.00 0.00 1.35; C2 0.96 -1.82 2.36; H3 1.49 -2.70 1.93; C4 1.59 -0.67 2.92; H5 2.64 -0.39 2.79; C6 0.61 0.06 3.63; H7 0.76 1.02 4.14; C8 -0.62 -0.65 3.56; H9 -1.57 -0.34 3.98; C10 -0.40 -1.83 2.80; H11 -1.15 -2.58 2.56; Si(s) -0.36 -0.43 -1.01; Ti(s) 1.93 0.76 -0.82; Ti(s) -0.95 2.12 -0.44; Ti(s) 1.27 -2.21 -0.29; Si(s) -2.48 0.07 0.11"}, "run_times": ["a search for a fragment's poses with the learned potential PET-MAD (75 atoms): 870 s on 16 vCPUs (Intel Xeon).", "relaxations with a learned potential, and not DFT (75 atoms): 23 s on one shared H100.", "rev-vdW-DF2 relaxation of a slab, 6 runs (64 to 75 atoms): 52 to 560 s each on 16 vCPUs (AMD EPYC, Intel Xeon).", "rev-vdW-DF2 single point on a slab, with a search for lower electronic states, 3 runs (64 to 75 atoms): 60 to 227 s each on 16 vCPUs (AMD EPYC, Intel Xeon).", "r²SCAN+rVV10 single point on a slab, with a search for lower electronic states, 2 runs (64 to 75 atoms): 339 to 346 s each on 16 vCPUs (AMD EPYC, Intel Xeon).", "optB88-vdW single point on a slab, with a search for lower electronic states, 2 runs (64 to 75 atoms): 72 to 343 s each on 16 vCPUs (Intel Xeon).", "RPBE single point on a slab, with a search for lower electronic states, 2 runs (64 to 75 atoms): 32 to 197 s each on 16 vCPUs (AMD EPYC, Intel Xeon).", "rev-vdW-DF2 force constants of an adsorbate by finite differences in the DFT code, 2 runs (75 atoms): 790 to 1,042 s each on 16 vCPUs (AMD EPYC)."]}